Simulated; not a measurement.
{"formula": "ScFePt6", "space_group": "P4/mmm", "property": "electric field gradients and quadrupole couplings", "method": {"name": "r²SCAN", "program": "dft", "known_error": "These runs use the DFT code's usual PAW data, as the ground state did."}, "notes": ["The gradients are for atoms at rest. Vzz is the tensor's principal value of largest size. A site's number counts its element's sites in the structure's order.", "Spin–orbit coupling is left out, which can move the gradients at and beside Pt. In our tests it moved some heavy elements' by next to nothing, and Bi's in Bi₂Se₃ by over half.", "The gradients are those of the magnetic state, whose order, uneven filling of the orbitals or slight distortion can give a site a gradient or an asymmetry that the structure's symmetry forbids. Where it makes a site's atoms differ, the largest is given.", "The remaining notes are on the crystal's structure and ground state.", "r²SCAN puts the magnetic metals Cr, Fe and Co too low in energy beside many of their compounds, so one that has been made can seem unstable, most of all where that element is among its competing phases.", "r²SCAN can give a metal moments that are too large, or that the real one lacks, and can choose the wrong order."], "caution": "Some of these results are doubtful; see the notes after them.", "structure": {"cell": {"a": 3.938, "c": 7.858}, "sites": [["Sc", "1a", 0, 0, 0], ["Fe", "1b", 0, 0, 0.5], ["Pt", "1c", 0.5, 0.5, 0], ["Pt", "1d", 0.5, 0.5, 0.5], ["Pt", "4i", 0, 0.5, 0.2577]], "relaxed_in": "r²SCAN", "starting_structure": "a calculated one from the Alexandria database"}, "values": {"sites": {"Sc": {"Vzz_1e21_V_per_m2": 0.0}, "Fe": {"Vzz_1e21_V_per_m2": 0.31, "asymmetry": 0.0}, "Pt1": {"Vzz_1e21_V_per_m2": -12.0, "asymmetry": 0.0, "Vzz_axis": "along c"}, "Pt2": {"Vzz_1e21_V_per_m2": -2.45, "asymmetry": 0.0, "Vzz_axis": "along c"}, "Pt3": {"Vzz_1e21_V_per_m2": -5.3, "asymmetry": 0.15, "Vzz_axis": "at right angles to c"}}}, "ground_state": {"method": "r²SCAN", "program": "dft", "energy_above_hull_meV_per_atom": 5, "magnetic_order": "ferromagnetic"}, "notes_on_the_results": {"notes": ["By Löwdin's projections in the DFT code, Pt1's d orbitals hold 8.99 electrons, and dxy + dx²−y² − (dxz + dyz)/2 − dz² is +0.07, with z along the axis of Vzz; Pt2's d orbitals hold 8.99 electrons, and dxy + dx²−y² − (dxz + dyz)/2 − dz² is +0.07, with z along the axis of Vzz; Pt3's d orbitals hold 8.99 electrons, and dxy + dx²−y² − (dxz + dyz)/2 − dz² is +0.07, with z along the axis of Vzz. These counts move charge from anions to cations, so they compare only between sites with like neighbours, and to about 0.03 electron. A positive imbalance makes Vzz more positive, but uneven p orbitals, which aren't counted, often outweigh it.", "At Sc, Vzz is under 0.005 in size, and is counted as zero.", "The gradient at Pt1, Pt2 and Pt3 is what is left of large parts that cancel.", "At Fe, a coarser mesh of k-points may change the gradient by up to a quarter, or by 0.04 × 10²¹ V/m² where it is small.", "We haven't compared a gradient at Pt1, Pt2 and Pt3 with measurement, so the known error doesn't cover it."]}, "run_times": {"this_property": ["r²SCAN single point with electric field gradients (8 atoms, 3,150 k-points, spin-polarised): 38 s on 16 vCPUs (Intel Xeon).", "r²SCAN single point with electric field gradients on a coarser k-mesh as a check (8 atoms, 1,536 k-points, spin-polarised): 4.1 min on 4 vCPUs (Intel Xeon).", "r²SCAN single point (8 atoms, 800 k-points, spin-polarised): 87 s on 4 vCPUs (AMD EPYC).", "Together these used 32 vCPU-minutes."]}}